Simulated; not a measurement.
{"formula": "TiAgAl6", "space_group": "P-6m2", "property": "plasma frequency and Fermi velocity", "method": {"name": "r²SCAN", "program": "The DFT code and BoltzTraP2 26.3.1", "known_error": "In our tests on 28 metals, its plasma frequencies missed the measured ones by 13% in the median and were mostly too high, most of all in the magnets Fe and FeSn, at 1.7 and 2.6 times the measured."}, "notes": ["BoltzTraP2 interpolated the bands from 330 irreducible k-points. The sums over the Fermi surface are at 300 K, without spin–orbit coupling. The plasma frequency is Drude's, unscreened. All electrons are taken to have one mean free path λ, which isn't calculated. Correlations that make electrons heavier are left out."], "values": {"plasma_frequency_eV": 5.28, "rms_fermi_velocity_1e5_m_per_s": 6.88, "resistivity_times_mean_free_path_1e-16_ohm_m2": 12.8, "lowest_plasma_frequency_eV": 4.28, "highest_plasma_frequency_eV": 5.72, "resistivity_times_mean_free_path_along_best_axis_1e-16_ohm_m2": 11.3, "resistivity_times_mean_free_path_along_worst_axis_1e-16_ohm_m2": 17.5}, "structure": {"cell": {"a": 5.54, "c": 4.894}, "sites": [["Ti", "1a", 0, 0, 0], ["Ag", "1d", "1/3", "2/3", 0.5], ["Al", "3j", 0.5007, 0.4993, 0], ["Al", "3k", 0.837, 0.163, 0.5]], "relaxed_in": "r²SCAN", "starting_structure": "a calculated one from the Open Quantum Materials Database"}, "ground_state": {"method": "r²SCAN", "program": "dft", "energy_above_hull_meV_per_atom": 114, "magnetic_order": "none"}, "notes_on_the_results": {"notes": ["The plasma frequency is 5.72 eV in the ab plane and 4.28 along c, with a root mean square of 5.28. On their own k-mesh, these sums have 0.37 states per eV and atom at the Fermi level.", "The resistivity times λ is 11.3 × 10⁻¹⁶ Ω m² in the ab plane and 17.5 along c, with a harmonic mean of 12.8."]}, "run_times": {"this_property": ["r²SCAN single point with band energies, 2 runs (8 atoms, 392 k-points): 10 s (bands at 72 k-points) and 11 s (bands at 152 k-points) on 4 vCPUs (AMD EPYC).", "r²SCAN single point with band energies, 3 runs (8 atoms, 392 k-points): from 8 s to 8 s (both of those: bands at 320 k-points) on 16 vCPUs (AMD EPYC), summing to 24 s.", "BoltzTraP2, band interpolation and Boltzmann transport, 3 runs (8 atoms, 5 bands): from 7 s (72 irreducible k-points) to 9 s (330 irreducible k-points) on 4 vCPUs (AMD EPYC), summing to 24 s.", "Together these used 9.4 vCPU-minutes."]}}